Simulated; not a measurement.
{"formula": "ErPO4", "space_group": "I4_1/amd", "property": "point defect", "of": {"defect": "Mg on Er's site"}, "method": {"name": "HSE06 supercell at one k-point, with the atoms held where r²SCAN left them after a search in PBEsol, and corrected for its size", "program": "VASP 6.6.1, with our DFT code for the band gap and the permittivities, and pydefect 0.10.1 for the correction", "known_error": "Only two deep acceptors' levels were checked, which were 0.06 and 0.13 eV deeper than measured; it binds localised holes less deeply than our study in r²SCAN, by up to 2 eV in the widest gaps."}, "notes": ["Charges from +1 to −1 were calculated, in a supercell of 72 atoms whose images lie 9.7 Å apart. There, at one mean-value k-point, away from Γ, VASP relaxed eight defect structures with PBEsol, and then, with r²SCAN, the best at each charge that the defect held. A relaxation stops, often at its first step in the second functional, once it is predicted to gain under 4 meV more in the first or 8 meV in the second, and that gain is counted. One that runs out of steps may have up to 50 meV left. The size correction (after Kumagai and Oba) uses a static permittivity of 8.0 to 9.2 by axis.", "Only the nearest neighbours are listed, so longer bonds may be left out.", "The remaining notes are on the crystal's structure and ground state.", "Er is calculated as trivalent, with its 4f electrons held in the core, so their moment and levels are left out. Its PAW file is pslibrary's, regenerated with an added f projector that was set by agreement with VASP.", "The gap in r²SCAN is usually too narrow, but the 4f levels that are left out, above all Pr's and Tb's, can really lie inside a wide gap, and make the real one narrower still."], "caution": "Some of these results are doubtful; see the notes after them.", "structure": {"origin_choice": 2, "cell": {"a": 6.835, "c": 5.971}, "sites": [["Er", "4a", 0, 0.75, 0.125], ["P", "4b", 0, 0.25, 0.375], ["O", "16h", 0, 0.0741, 0.2138]], "relaxed_in": "r²SCAN", "starting_structure": "a measured one from the Crystallography Open Database"}, "values": {"host_band_gap_eV": 8.09, "stable_charges": [0, -1], "further_charges_may_be_stable": true, "transition_levels": [{"charges": "0/-1", "above_valence_band_eV": null, "below_conduction_band_eV": null}]}, "ground_state": {"method": "r²SCAN", "program": "our DFT code", "energy_above_hull_meV_per_atom": 0, "magnetic_order_without_4f_moments": "none"}, "notes_on_the_results": {"notes": ["VASP then ran HSE06 on two of the defect's structures and on the perfect cell, with the atoms held. Those are the states that were stable in r²SCAN or might become so, and the hybrid hasn't tested any other charge. The valence-band top is the perfect cell's highest level, moved by r²SCAN's step from its k-point to the true top, and the gap of 8.1 eV is HSE06's by our DFT code. The 4f electrons of Er are held in the core, so any band edge, level or trapping that they would bring is left out.", "As the Fermi level rises through the gap, the defect's charge goes from 0 to −1. (0/−1) isn't settled: at a charge of 0, the study in r²SCAN, with self-interaction taken out, traps its hole, and the hybrid binds it less than that study does, and by under 0.6 eV if at all, on a structure from that study. It isn't known whether the defect can turn positive.", "Counting from the valence-band top, the study from r²SCAN's energies, in the same gap, has (0/−1) at 1.32 eV. That study's energy at a charge of 0 isn't plain r²SCAN's, whose self-interaction tends to spread a carrier. The trapped hole's energy is taken from its orbital, as calculated in the same structure without that carrier.", "At a charge of −1, it has 8 O at 2.23 to 2.36 Å, where Er had 8 O at 2.28 to 2.35 Å.", "With self-interaction taken out, the study in r²SCAN traps a hole 1.32 eV from the valence-band top, at a charge of 0. Methods can differ by half an eV or more on such a carrier, even on one structure.", "These further numbers aren't settled. A state at a charge of 0 isn't counted, since a carrier is bound less than in r²SCAN with its self-interaction taken out. If it is counted, then by HSE06's own states, at 0 and −1, (0/−1) lies 0.55 eV above the valence-band top.", "No starting structure put a second hole into the first one's distortion, so a state with two may lie lower than any here, which would deepen its level or add one.", "HSE06 often makes so wide a gap too narrow, by a few tenths of an eV or, in the widest, by over 2 eV, so levels may lie further from one edge or both than is given, and one just inside the true gap may be missed.", "The remaining notes are on the crystal's structure and ground state.", "Learned potentials relaxed some other structures of this formula and put them higher, and DFT didn't calculate them, so one may still be lower."]}, "run_times": {"this_property": ["Our DFT code, r²SCAN single point (12 atoms, 4×4×4 k-mesh): 5 s on 4 vCPUs (Intel Xeon 6975P-C).", "Our DFT code, HSE06 single point with band energies (12 atoms, 32 k-points, bands at 1 k-point): 18 s on 16 vCPUs (AMD EPYC).", "Our DFT code, r²SCAN single point with band energies (12 atoms, 5×5×5 k-mesh, bands at 4 k-points): 6 s on 4 vCPUs (AMD EPYC).", "Our DFT code, r²SCAN DFPT Γ-point phonons, permittivity and Born charges with their ground state (12 atoms, 4×4×4 k-mesh): 47 s on 16 vCPUs (AMD EPYC).", "pydefect, finite-size charge corrections, 17 runs: 2 to 4 s each on 4 vCPUs (AMD EPYC), summing to 41 s.", "Its runs, timed or not, include those on the perfect crystal, and the semilocal search for the defect's structures."]}}